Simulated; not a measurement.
{"subject": "A step of wet etching: the Si–Si bond of SiH₂(OH)–SiH(SiH₃)₂, attacked in water by HF₂⁻, with 3 further water molecules", "context": "The cluster is a free molecule that stands for one site of silicon, with no lattice to hold it. The etchant is met in buffered and dilute HF. Clusters and etchants are crossed systematically, so this needn't be a workable etch, and one step's rate isn't a film's etch rate.", "cluster_smiles": "O[SiH2:1][SiH:2]([SiH3])[SiH3]", "etchant_smiles": "[F-:3].F", "numbered_atoms": "1 is the centre, 2 leaves it, and 3 or an atom like it attacks. Protons on N, O, S and halogens are free to move, so the names are of the starting forms.", "total_charge": -1, "method": {"search": "A learned potential (OrbMol-v2), with a correction for the solvent that we fitted to DFT, searched at random for the complexes, intermediates and saddles, with protons passing directly or by way of the other molecules. It kept only paths on which the named etchant breaks the named bond, though a water may bind the centre too, and which leave the cluster's other bonds whole. So an attack by another of the molecules, on another bond or on a capping group may be faster. Most of that search ran on a quicker network that we taught to copy the potential, which then refined the lowest. All structures are closed shells, so no path by way of radicals, or of the solid's own electrons and holes, was searched.", "structures_and_vibrations": "B3LYP-D4 in PySCF, in a C-PCM continuum of water with SMD's radii (but at least 2 Å for metals), then converged the lowest candidates, followed each saddle downhill to both its ends by relaxations in short steps, and gave the vibrations, by differences of its forces. Its basis is def2-SVP on H to F, and def2-TZVP on heavier atoms without the main groups' f functions, with diffuse functions on N, chalcogens and halogens. Every structure, vibration and energy here is from DFT or beyond. ", "energies": "Final energies are single points by PySCF, in the def2-TZVPD basis with density fitting, in SMD's continuum of water at 25 °C, with SMD18's radii for Br and I and at least 2 Å for each metal. Elements past Kr have def2's scalar-relativistic core potentials, and there is no other relativity, no spin–orbit coupling and no counterpoise correction. The second continuum is C-PCM, with 1.2 times the van der Waals radii (1.32 Å for H, and at least 2.4 Å for metals) and no surface tensions. The values in a vacuum are on the same structures. There most ions with two or more negative charges don't bind their last electrons, which only the basis holds in. CCSD(T) is a composite estimate of its basis limit in a vacuum, with ωB97M-V's solvation energy added: Hartree–Fock in quadruple zeta, MP2's correlation extrapolated from triple and quadruple zeta (both by PySCF), and Psi4's DLPNO-CCSD(T) less its local MP2 in triple zeta, with its normal cut-offs, but for a tight one on pairs and looser ones on triples. The bases are jun-cc-pV(n+d)Z for H, B to F and Al to Cl, cc-pwCVnZ for the d block, and aug-cc-pwCVnZ less its highest diffuse shell for the heavier p block, with core potentials from Cu on. The d block's outer cores and the heavier p block's d shells are correlated, and other cores are frozen. On 14 small reactions of ours, the local approximation was 0.014 eV (0.6% of their mean size) from canonical CCSD(T) on average, and at most 0.04 eV (3%), and bound every complex a little too weakly.", "charges_and_bond_orders": "Charges, Wiberg's bond orders (both in intrinsic atomic orbitals) and frontier levels are ωB97M-V's in SMD. Atoms are numbered by their lines in that point's own structure, and angles are in degrees.", "free_energies": "A free energy adds to each method's energy the zero-point and thermal terms of a rigid rotor and harmonic oscillator, with Grimme's free-rotor entropy for soft modes, at 1 mol/L. Each state is the lowest arrangement that was found for it, with no symmetry number or entropy of conformers, so values are for one bond. Changes of conformer and of hydrogen bonds, the moves of protons away from an intermediate's centre or within the reactants' and products' complexes, and a metal's uptake of water are all taken to be fast.", "barriers_and_rates": "The barrier is the largest rise in free energy along the path, from the separate reactants, their complex, or any intermediate that is reached before that rise's top. B3LYP-D4, with estimated thermal terms, judges which minima off the path are so reached. But where such a minimum seemed deep enough to raise the barrier, and its way in lay within about 30 kJ/mol of that top, ωB97M-V at 25 °C settles it for all methods. Every method's barrier is along the path that is lowest by ωB97M-V, which needn't be its own lowest. Rates are Eyring's, with no tunnelling or recrossing. The continuum is that of pure water at 25 °C at every temperature, which is a rough stand-in for a hot or concentrated bath, and its own entropy is counted in the energy. Bringing molecules together costs a gas's entropy here, so a barrier from the separate reactants probably grows too fast with temperature, by roughly 15 kJ/mol in 100 K, and these rates give no reliable activation energy."}, "known_errors": "These calculations missed their check against measurements, in every method. On 31 measured rates of molecules in water, ωB97M-V's barriers are 13 kJ/mol (17%) off on average, which is over a hundredfold in rate. It orders 49 of 53 clearly different pairs of molecules' rates rightly, but its differences are about as far off as the measured ones are large. Against 19 etch rates of Si, Ge and their compounds, each taken as one site's barrier, it's 27 kJ/mol (30%) off, and orders only 16 of 21 clear pairs rightly, so it doesn't predict selectivities. Its 22 activation energies are 30 kJ/mol (51%) too low on average. No molecule tested an oxidation, fluoride's attack on Si, or any bond of Si or Ge but Si–O, and nothing tested HfO₂, ZrO₂, a low-k film or any III–V compound but AlN. For Si–Si and Si–H bonds, ωB97M-V's barriers are 4 kJ/mol (5%) off on average against five etch rates of silicon, in baths with no oxidant. In our own tests, three new searches in place of the one, with an earlier and less thorough way of following them up, moved 102 barriers by 4 kJ/mol (6%) on average, 13 of them by over 10, and by at most 26. Converging and vibrating the structures again in a triple-zeta basis on every atom moved 21 smaller cases' barriers by 1.2 kJ/mol (1.4%) on average, and by at most 4. The forces leave out the grid's response. Adding it, on a finer grid, moved 34 structures' free energies by 0.3 kJ/mol on average (0.4% of a typical barrier), and by at most 3.", "separate_reactants": {"about": "The zero of every level is the cluster alone at 1 mol/L, and the etchant together with its waters at 1 mol/L, each in the continuum. The etchant's waters are arranged as in a further search, for forms with fewer hydrogen bonds, whose softer vibrations lower the free energy. ", "cluster": {"centre": "Si2", "centre's_charge": 0.9, "centre's_neighbours": [{"atoms": "Si2–Si3", "group": "SiH(Si)(Si), which leaves", "length_ang": 2.35, "bond_order": 0.95, "charge": -0.05}, {"atoms": "Si2–O1", "group": "OH", "length_ang": 1.669, "bond_order": 0.75, "charge": -0.91, "hydrogen_bonds_accepted": 0, "angle_from_the_leaving_atom": 111}, {"atoms": "Si2–H7", "group": "H", "length_ang": 1.483, "bond_order": 0.93, "charge": -0.15, "angle_from_the_leaving_atom": 112}, {"atoms": "Si2–H8", "group": "H", "length_ang": 1.489, "bond_order": 0.9, "charge": -0.17, "angle_from_the_leaving_atom": 111}], "highest_filled_eV": -9.493, "lowest_empty_eV": 0.696}, "etchant_with_its_waters": {"molecules": "HF₂⁻ + 3 H₂O", "highest_filled_eV": -11.33, "imaginary_modes_counted_as_real_per_cm": ["52i"]}}, "mechanism": "associative: the centre takes a new group, and the bond breaks afterwards", "lowest_path_found": [{"point": "the reactants' complex", "molecules": "Si₄H₁₀O + HF₂⁻ + 3 H₂O", "free_energy_at_25_C_kJ_per_mol": {"ωB97M-V": 28.7, "PBE0-D3(BJ)": 23.6, "r²SCAN-D4": 19.6, "LC-ωPBE-D3(BJ)": 31.8, "ωB97M-V in C-PCM": 28.4}, "energy_without_thermal_terms_by_ωB97M-V_kJ_per_mol": -40.1, "centre": "Si2", "centre's_charge": 0.89, "centre's_neighbours": [{"atoms": "Si2–Si3", "group": "SiH(Si)(Si), which leaves", "length_ang": 2.349, "bond_order": 0.95, "charge": -0.05}, {"atoms": "Si2–O1", "group": "OH", "length_ang": 1.662, "bond_order": 0.75, "charge": -0.88, "hydrogen_bonds_accepted": 2, "angle_from_the_leaving_atom": 112}, {"atoms": "Si2–H12", "group": "H", "length_ang": 1.484, "bond_order": 0.93, "charge": -0.15, "angle_from_the_leaving_atom": 111}, {"atoms": "Si2–H13", "group": "H", "length_ang": 1.489, "bond_order": 0.91, "charge": -0.17, "angle_from_the_leaving_atom": 109}]}, {"point": "saddle 1", "what": "Between the two ends of its descents, Si2–F7 forms.", "unstable_mode_per_cm": "75i", "that_mode_mostly_changes": ["Si2–F7"], "free_energy_at_25_C_kJ_per_mol": {"ωB97M-V": 59.5, "PBE0-D3(BJ)": 62.9, "r²SCAN-D4": 52.1, "LC-ωPBE-D3(BJ)": 67.3, "ωB97M-V in C-PCM": 58.4}, "energy_without_thermal_terms_by_ωB97M-V_kJ_per_mol": -18.3, "centre": "Si2", "centre's_charge": 0.9, "centre's_neighbours": [{"atoms": "Si2–Si3", "group": "SiH(Si)(Si), which leaves", "length_ang": 2.334, "bond_order": 0.95, "charge": -0.01}, {"atoms": "Si2–O1", "group": "OH", "length_ang": 1.693, "bond_order": 0.7, "charge": -0.87, "hydrogen_bonds_accepted": 1, "angle_from_the_leaving_atom": 116}, {"atoms": "Si2–F7", "group": "F", "length_ang": 2.371, "bond_order": 0.12, "charge": -0.67, "hydrogen_bonds_accepted": 2, "angle_from_the_leaving_atom": 74}, {"atoms": "Si2–H12", "group": "H", "length_ang": 1.509, "bond_order": 0.87, "charge": -0.22, "angle_from_the_leaving_atom": 105}, {"atoms": "Si2–H13", "group": "H", "length_ang": 1.481, "bond_order": 0.9, "charge": -0.18, "angle_from_the_leaving_atom": 116}]}, {"point": "intermediate 1", "what": "an adduct", "molecules": "Si₄H₁₀OF⁻ + HF + 3 H₂O", "free_energy_at_25_C_kJ_per_mol": {"ωB97M-V": 38.7, "PBE0-D3(BJ)": 39.8, "r²SCAN-D4": 35.4, "LC-ωPBE-D3(BJ)": 43.4, "ωB97M-V in C-PCM": 31.7}, "energy_without_thermal_terms_by_ωB97M-V_kJ_per_mol": -38.2, "centre": "Si2", "centre's_charge": 0.95, "centre's_neighbours": [{"atoms": "Si2–Si3", "group": "SiH(Si)(Si), which leaves", "length_ang": 2.36, "bond_order": 0.92, "charge": -0.05}, {"atoms": "Si2–O1", "group": "OH", "length_ang": 1.883, "bond_order": 0.44, "charge": -0.81, "hydrogen_bonds_accepted": 2, "angle_from_the_leaving_atom": 93}, {"atoms": "Si2–F6", "group": "F", "length_ang": 1.778, "bond_order": 0.41, "charge": -0.69, "hydrogen_bonds_accepted": 0, "angle_from_the_leaving_atom": 88}, {"atoms": "Si2–H12", "group": "H", "length_ang": 1.49, "bond_order": 0.9, "charge": -0.2, "angle_from_the_leaving_atom": 120}, {"atoms": "Si2–H13", "group": "H", "length_ang": 1.487, "bond_order": 0.9, "charge": -0.19, "angle_from_the_leaving_atom": 121}]}, {"point": "saddle 2", "what": "Between the two ends of its descents, Si2–Si3 breaks.", "unstable_mode_per_cm": "92i", "that_mode_mostly_changes": ["Si2–Si3"], "free_energy_at_25_C_kJ_per_mol": {"ωB97M-V": 49.0, "PBE0-D3(BJ)": 52.4, "r²SCAN-D4": 48.4, "LC-ωPBE-D3(BJ)": 76.2, "ωB97M-V in C-PCM": 42.5}, "energy_without_thermal_terms_by_ωB97M-V_kJ_per_mol": -23.9, "centre": "Si2", "centre's_charge": 1.36, "centre's_neighbours": [{"atoms": "Si2–Si3", "group": "SiH(Si)(Si), which leaves", "length_ang": 3.143, "bond_order": 0.25, "charge": -0.4}, {"atoms": "Si2–O1", "group": "OH", "length_ang": 1.647, "bond_order": 0.75, "charge": -0.89, "hydrogen_bonds_accepted": 1, "angle_from_the_leaving_atom": 92}, {"atoms": "Si2–F6", "group": "F", "length_ang": 1.657, "bond_order": 0.55, "charge": -0.62, "hydrogen_bonds_accepted": 0, "angle_from_the_leaving_atom": 168}, {"atoms": "Si2–H12", "group": "H", "length_ang": 1.472, "bond_order": 0.87, "charge": -0.2, "angle_from_the_leaving_atom": 80}, {"atoms": "Si2–H13", "group": "H", "length_ang": 1.472, "bond_order": 0.86, "charge": -0.21, "angle_from_the_leaving_atom": 68}], "other_imaginary_modes_counted_as_real_per_cm": ["4i"]}, {"point": "intermediate 2", "what": "an intermediate with the bond broken and a new group on the centre", "molecules": "SiH₃OF + Si₃H₇⁻ + HF + 3 H₂O", "free_energy_at_25_C_kJ_per_mol": {"ωB97M-V": 37.8, "PBE0-D3(BJ)": 42.2, "r²SCAN-D4": 32.2, "LC-ωPBE-D3(BJ)": 65.8, "ωB97M-V in C-PCM": 32.6}, "energy_without_thermal_terms_by_ωB97M-V_kJ_per_mol": -38.0, "centre": "Si2", "centre's_charge": 1.45, "centre's_neighbours": [{"atoms": "Si2–Si3", "group": "SiH(Si)(Si), which leaves", "length_ang": 5.005, "bond_order": 0, "charge": -0.43}, {"atoms": "Si2–O1", "group": "OH", "length_ang": 1.627, "bond_order": 0.81, "charge": -0.91, "hydrogen_bonds_accepted": 1, "angle_from_the_leaving_atom": 59}, {"atoms": "Si2–F7", "group": "F", "length_ang": 1.626, "bond_order": 0.61, "charge": -0.6, "hydrogen_bonds_accepted": 0, "angle_from_the_leaving_atom": 56}, {"atoms": "Si2–H12", "group": "H", "length_ang": 1.474, "bond_order": 0.89, "charge": -0.19, "angle_from_the_leaving_atom": 143}, {"atoms": "Si2–H13", "group": "H", "length_ang": 1.475, "bond_order": 0.88, "charge": -0.2, "angle_from_the_leaving_atom": 102}]}, {"point": "saddle 3", "what": "Between the two ends of its descents, H23 moves from O1 to Si3.", "unstable_mode_per_cm": "816i", "that_mode_mostly_changes": ["O1–H23", "Si3–H23"], "free_energy_at_25_C_kJ_per_mol": {"ωB97M-V": 46.5, "PBE0-D3(BJ)": 44.7, "r²SCAN-D4": 31.8, "LC-ωPBE-D3(BJ)": 67.6, "ωB97M-V in C-PCM": 38.3}, "energy_without_thermal_terms_by_ωB97M-V_kJ_per_mol": -15.5, "centre": "Si2", "centre's_charge": 1.43, "centre's_neighbours": [{"atoms": "Si2–Si3", "group": "SiH(Si)(Si), which leaves", "length_ang": 4.176, "bond_order": 0, "charge": -0.26}, {"atoms": "Si2–O1", "group": "OH", "length_ang": 1.617, "bond_order": 0.84, "charge": -0.94, "hydrogen_bonds_accepted": 2, "angle_from_the_leaving_atom": 38}, {"atoms": "Si2–F6", "group": "F", "length_ang": 1.634, "bond_order": 0.59, "charge": -0.6, "hydrogen_bonds_accepted": 0, "angle_from_the_leaving_atom": 109}, {"atoms": "Si2–H12", "group": "H", "length_ang": 1.479, "bond_order": 0.87, "charge": -0.21, "angle_from_the_leaving_atom": 76}, {"atoms": "Si2–H13", "group": "H", "length_ang": 1.477, "bond_order": 0.88, "charge": -0.2, "angle_from_the_leaving_atom": 141}], "other_changing_bonds": [{"atoms": "O1–H23", "length_ang": 1.199, "bond_order": 0.43}, {"atoms": "Si3–H23", "length_ang": 1.875, "bond_order": 0.48}]}, {"point": "the products' complex", "molecules": "SiH₃OF₂⁻ + Si₃H₈ + 3 H₂O", "free_energy_at_25_C_kJ_per_mol": {"ωB97M-V": -94.2, "PBE0-D3(BJ)": -65.1, "r²SCAN-D4": -83.8, "LC-ωPBE-D3(BJ)": -74.0, "ωB97M-V in C-PCM": -95.0}, "energy_without_thermal_terms_by_ωB97M-V_kJ_per_mol": -170.8, "centre": "Si2", "centre's_charge": 1.45, "centre's_neighbours": [{"atoms": "Si2–Si3", "group": "SiH₂(Si)(Si), which leaves", "length_ang": 4.312, "bond_order": 0, "charge": 0.19}, {"atoms": "Si2–O1", "group": "OH", "length_ang": 1.694, "bond_order": 0.67, "charge": -0.87, "hydrogen_bonds_accepted": 1}, {"atoms": "Si2–F6", "group": "F", "length_ang": 1.762, "bond_order": 0.43, "charge": -0.65, "hydrogen_bonds_accepted": 1}, {"atoms": "Si2–F7", "group": "F", "length_ang": 1.748, "bond_order": 0.46, "charge": -0.69, "hydrogen_bonds_accepted": 0}, {"atoms": "Si2–H12", "group": "H", "length_ang": 1.485, "bond_order": 0.84, "charge": -0.26}, {"atoms": "Si2–H13", "group": "H", "length_ang": 1.486, "bond_order": 0.85, "charge": -0.24}]}], "barrier": {"at_25_C_kJ_per_mol": {"ωB97M-V": 59.5, "PBE0-D3(BJ)": 62.9, "r²SCAN-D4": 52.1, "LC-ωPBE-D3(BJ)": 76.2, "ωB97M-V in C-PCM": 58.4}, "range_over_the_methods_kJ_per_mol": 24.1, "that_range_as_percent_of_ωB97M-V's_barrier": 40, "by_ωB97M-V_it_runs": "from the separate reactants to saddle 1", "its_parts_by_ωB97M-V_kJ_per_mol": {"energy_in_a_vacuum": -55.6, "the_continuum": 37.3, "zero_point_energy": 13.0, "thermal_enthalpy": -7.5, "minus_T_times_entropy": 72.3}, "the_same_rise_by_the_structures'_B3LYP-D4_kJ_per_mol": 67.3}, "rates": [{"celsius": 25, "barrier_by_ωB97M-V_kJ_per_mol": 59.5, "log10_of_the_rate_per_second_with_1_mol_per_L_of_etchant": {"ωB97M-V": 2.4, "PBE0-D3(BJ)": 1.8, "r²SCAN-D4": 3.7, "LC-ωPBE-D3(BJ)": -0.6, "ωB97M-V in C-PCM": 2.6}, "log10_of_the_dilute_rate_constant_from_the_separate_reactants_by_ωB97M-V_L_per_mol_s": 2.4}, {"celsius": 80, "barrier_by_ωB97M-V_kJ_per_mol": 72.1, "log10_of_the_rate_per_second_with_1_mol_per_L_of_etchant": {"ωB97M-V": 2.2, "PBE0-D3(BJ)": 1.7, "r²SCAN-D4": 3.3, "LC-ωPBE-D3(BJ)": -0.2, "ωB97M-V in C-PCM": 2.4}}], "net_reaction": {"about": "That bond's reaction with the neutral reagent, between separate molecules in the continuum with no explicit water, each at 1 mol/L but for water, which is pure. Against eight measured equilibria, ωB97M-V's net reactions are 28 kJ/mol (109%) too favourable for the four in which HF replaces a borate's OH, and 6 (47%) off on average for the rest. Against the NBS tables (Wagman et al., J. Phys. Chem. Ref. Data 11, Suppl. 2, 1982), ωB97M-V in SMD hydrates a lone HF 14 kJ/mol (43%) too weakly, and a water 4 kJ/mol (16%) too strongly, which by itself makes the side with HF too high.", "smiles": "F + O[SiH2][SiH]([SiH3])[SiH3] >> O[SiH2]F + [SiH3][SiH2][SiH3]", "free_energy_at_25_C_kJ_per_mol": {"ωB97M-V": -143.5, "PBE0-D3(BJ)": -119.9, "r²SCAN-D4": -137.2, "LC-ωPBE-D3(BJ)": -127.0, "CCSD(T)": -138.9, "ωB97M-V in C-PCM": -145.3}, "energy_without_thermal_terms_by_ωB97M-V_kJ_per_mol": -134.8}, "starts_in_the_search": 8993, "series": ["SiH₂(OH) bound to a larger piece of Si or SiGe, in which what changes is the group that leaves", "SiH₂(OH)–SiH(SiH₃)₂ with each etchant"], "structures_ang": {"the separate cluster": ["O -2.489 -0.403 0.889", "Si -1.088 -1.199 1.327", "Si 0.776 -0.273 0.235", "Si 0.609 -0.660 -2.073", "Si 0.843 2.036 0.646", "H -2.704 -0.329 -0.053", "H -1.002 -1.022 2.797", "H -1.198 -2.654 1.030", "H 2.016 -0.917 0.757", "H 1.746 -0.039 -2.804", "H 0.600 -2.118 -2.365", "H -0.656 -0.070 -2.585", "H -0.385 2.672 0.101", "H 0.909 2.314 2.106", "H 2.024 2.662 -0.007"], "the reactants' complex": ["O 0.123 -1.198 -0.110", "Si 1.637 -0.519 -0.012", "Si 1.573 1.813 -0.290", "Si 3.740 2.693 -0.086", "Si 0.197 2.786 1.342", "F -3.251 -2.837 -1.427", "F -3.842 -2.114 0.662", "O -1.704 -0.723 -2.271", "O -0.724 -3.794 -0.863", "O -1.787 -0.717 1.642", "H -0.573 -0.977 0.581", "H 2.434 -1.156 -1.089", "H 2.270 -0.835 1.298", "H 1.035 2.140 -1.642", "H 4.275 2.396 1.269", "H 3.730 4.168 -0.273", "H 4.656 2.098 -1.094", "H -1.201 2.290 1.231", "H 0.709 2.441 2.695", "H 0.178 4.267 1.210", "H -3.573 -2.471 -0.350", "H -1.002 -0.815 -1.596", "H -2.314 -1.460 -2.056", "H -0.327 -2.939 -0.599", "H -1.642 -3.550 -1.102", "H -2.575 -1.208 1.303", "H -2.042 0.218 1.625"], "saddle 1": ["O 0.868 1.087 -1.728", "Si 1.994 0.227 -0.800", "Si 1.749 0.357 1.517", "Si 0.043 1.860 2.093", "Si 1.255 -1.740 2.434", "F -3.171 -1.680 -2.228", "F 0.037 -1.008 -0.283", "O -2.382 -0.322 -0.443", "O -0.453 -2.559 -2.375", "O -1.663 2.103 -1.417", "H 1.285 1.760 -2.287", "H 3.246 1.010 -1.109", "H 2.304 -1.116 -1.344", "H 2.999 0.889 2.146", "H -1.298 1.270 1.853", "H 0.131 2.219 3.535", "H 0.138 3.123 1.310", "H -0.210 -1.939 2.580", "H 1.854 -1.889 3.793", "H 1.801 -2.842 1.597", "H -1.416 -0.606 -0.313", "H -2.840 -1.056 -1.431", "H -2.293 0.612 -0.760", "H -1.406 -2.379 -2.477", "H -0.203 -2.003 -1.594", "H -0.732 1.780 -1.477", "H -1.638 2.842 -0.791"], "intermediate 1": ["O -1.458 0.665 1.039", "Si -1.766 0.364 -0.794", "Si 0.395 -0.520 -1.136", "Si 1.743 1.155 -2.072", "Si 0.332 -2.282 -2.680", "F -2.067 0.170 -2.536", "F -3.148 1.879 2.190", "O 1.683 -0.278 3.072", "O -0.726 -1.528 2.578", "O 0.761 2.006 1.860", "H -1.266 -0.154 1.557", "H -2.898 -0.551 -0.476", "H -2.019 1.826 -0.905", "H 1.088 -0.995 0.097", "H 3.098 0.666 -2.448", "H 1.105 1.704 -3.300", "H 1.928 2.287 -1.119", "H 1.624 -3.024 -2.728", "H -0.732 -3.268 -2.344", "H 0.059 -1.775 -4.052", "H -2.398 1.330 1.679", "H 1.453 0.571 2.617", "H 2.396 -0.662 2.539", "H 0.179 -1.176 2.768", "H -0.579 -2.302 2.014", "H -0.057 1.584 1.487", "H 1.267 2.307 1.090"], "saddle 2": ["O 1.736 -1.044 -0.192", "Si 2.237 0.493 0.121", "Si -0.415 1.129 1.683", "Si 0.082 3.369 2.210", "Si -2.032 1.595 0.038", "F 3.614 0.490 -0.801", "F -0.667 -2.666 -3.092", "O 1.625 -2.074 -2.650", "O -2.132 -2.400 -0.782", "O -0.150 -2.377 1.097", "H 1.010 -1.493 0.334", "H 2.779 0.740 1.467", "H 1.476 1.577 -0.520", "H -1.375 0.861 2.836", "H 0.939 3.999 1.155", "H -1.052 4.333 2.392", "H 0.882 3.494 3.471", "H -1.400 2.061 -1.237", "H -2.818 0.379 -0.363", "H -3.091 2.618 0.325", "H 2.205 -2.853 -2.674", "H 1.705 -1.700 -1.728", "H 0.314 -2.429 -2.902", "H -2.492 -1.497 -0.774", "H -1.652 -2.471 -1.635", "H -0.427 -1.731 1.769", "H -0.901 -2.402 0.450"], "intermediate 2": ["O -2.052 0.699 1.222", "Si -1.765 1.616 2.536", "Si 1.753 0.949 -0.961", "Si 2.372 -1.278 -1.428", "Si 2.375 0.835 1.310", "F -2.290 -0.066 -2.856", "F -0.623 2.718 2.185", "O -1.468 1.561 -1.325", "O -1.009 -1.649 0.902", "O -1.542 -2.389 -1.656", "H -1.616 -0.214 1.114", "H -2.972 2.399 2.855", "H -1.244 0.817 3.661", "H 3.019 1.615 -1.482", "H 2.067 -1.709 -2.831", "H 3.809 -1.660 -1.232", "H 1.612 -2.243 -0.571", "H 3.674 0.168 1.658", "H 2.464 2.176 1.971", "H 1.352 0.083 2.106", "H -0.463 1.454 -1.282", "H -1.768 1.308 -0.418", "H -1.161 -1.931 -0.038", "H -1.795 -1.577 -2.151", "H -0.045 -1.619 1.006", "H -0.757 -2.727 -2.113", "H -1.928 0.664 -2.179"], "saddle 3": ["O 0.878 -1.284 0.696", "Si 1.254 -2.663 1.453", "Si -1.940 -0.663 -0.346", "Si -1.899 0.915 -2.089", "Si -3.165 0.526 1.269", "F 1.882 -3.729 0.385", "F 4.492 -0.746 -1.569", "O 2.142 -0.174 -1.447", "O 1.669 2.396 -0.661", "O 0.949 1.284 1.739", "H 1.359 2.095 0.231", "H 0.060 -3.334 2.010", "H 2.315 -2.456 2.460", "H -2.946 -1.671 -0.851", "H -3.231 1.378 -2.587", "H -1.170 0.424 -3.298", "H -1.181 2.155 -1.663", "H -3.549 -0.326 2.436", "H -2.320 1.624 1.836", "H -4.430 1.185 0.820", "H 1.718 -0.636 -0.680", "H 3.509 -0.498 -1.507", "H -0.236 -1.139 0.277", "H 0.928 0.343 1.444", "H 2.007 0.790 -1.252", "H 0.037 1.484 1.998", "H 0.868 2.719 -1.104"], "the products' complex": ["O 0.931 1.639 -0.297", "Si 0.098 2.672 0.756", "Si -1.511 -1.107 -0.557", "Si -2.827 0.589 -1.505", "Si 0.132 -1.789 -2.086", "F 0.647 1.675 2.100", "F -0.424 3.675 -0.577", "O 1.648 -2.417 1.721", "O 2.669 -0.353 0.266", "O 0.259 -0.684 3.441", "H 0.355 0.160 2.954", "H -1.312 2.349 1.091", "H 0.815 3.830 1.352", "H -2.388 -2.273 -0.256", "H -3.675 0.004 -2.579", "H -1.976 1.642 -2.114", "H -3.720 1.220 -0.498", "H 1.025 -2.826 -1.506", "H 0.962 -0.638 -2.526", "H -0.529 -2.367 -3.288", "H 1.999 -1.709 1.123", "H 0.707 -1.342 2.864", "H 1.065 -2.952 1.163", "H 0.846 1.878 -1.231", "H 3.075 -0.590 -0.581", "H -0.900 -0.656 0.715", "H 2.026 0.371 0.053"]}, "run_times": ["search by a learned potential (OrbMol-v2) plus a model of solvation (27 atoms): 751 s on 32 vCPUs (AMD EPYC).", "convergence of saddles, with the descents to their ends, by B3LYP-D4 in C-PCM water, in PySCF, 3 runs (27 atoms): 618 to 1,006 s each on 8 vCPUs (AMD EPYC).", "relaxation of the lowest candidates by B3LYP-D4 in C-PCM water, in PySCF, 5 runs (27 atoms): 404 to 616 s each on 8 vCPUs (AMD EPYC, Intel Xeon).", "vibrations by B3LYP-D4 in C-PCM water, in PySCF, 9 runs (15 to 27 atoms): 158 to 1,761 s each on 16 vCPUs (AMD EPYC, Intel Xeon).", "def2-TZVPD single points in PySCF, in four functionals in SMD water, and in ωB97M-V also in C-PCM and a vacuum, 14 runs (2 to 27 atoms): 11 to 1,117 s each on 4 vCPUs (AMD EPYC, Intel Xeon).", "search by a learned potential (OrbMol-v2) plus a model of solvation, 4 runs (11 to 15 atoms): 46 to 333 s each on 16 vCPUs (AMD EPYC).", "relaxation of the lowest candidates by B3LYP-D4 in C-PCM water, in PySCF, 8 runs (2 to 15 atoms): 12 to 201 s each on 4 vCPUs (AMD EPYC, Intel Xeon).", "vibrations by B3LYP-D4 in C-PCM water, in PySCF, 6 runs (2 to 12 atoms): 7 to 189 s each on 4 vCPUs (AMD EPYC, Intel Xeon).", "search by a learned potential (OrbMol-v2) plus a model of solvation, 2 runs (2 to 6 atoms): 11 to 99 s each on 4 vCPUs (AMD EPYC)."]}